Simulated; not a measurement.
{"formula": "CaMnPd6", "space_group": "P4/mmm", "property": "relaxed structure and formation energy", "method": {"name": "r²SCAN", "program": "dft", "known_error": "On magnetic metals in our tests, it missed measured formation enthalpies by 0.08 eV per atom and volumes by 2% on average. Its competing phases and elements may have used any of our builds. Put on one zero, their energies agreed within 0.13 meV per atom in nine of ten, but about one magnetic run in fifty ended in another state."}, "notes": ["A learned potential took the relaxation's first steps, and DFT finished it. No distortion of lower symmetry was looked for, except any that an order of spins or orbitals brings, so the crystal may be unstable against one.", "The hull is built from a list of measured and predicted phases of these elements, in the same method. Most of those were relaxed by a learned potential and then loosely by DFT, which in a few left the potential's cell as it was.", "In our tests the cohesive energies of 22 transition metals missed by 0.4 eV per atom on average, and a compound carries its elements' errors in proportion.", "The states at the Fermi level are averaged over about 0.1 eV.", "A label such as Pd1 counts that element's sites, in the structure's order.", "Our list of phases has no other structure of this formula, so none was compared.", "r²SCAN can give a metal moments that are too large, or that the real one lacks, and can choose the wrong order."], "structure": {"cell": {"a": 4.001, "c": 7.998}, "sites": [["Ca", "1a", 0, 0, 0], ["Mn", "1b", 0, 0, 0.5], ["Pd", "1c", 0.5, 0.5, 0], ["Pd", "1d", 0.5, 0.5, 0.5], ["Pd", "4i", 0, 0.5, 0.2661]], "relaxed_in": "r²SCAN", "before_relaxation": {"source": "a calculated one from the Alexandria database", "space_group": "P4/mmm", "cell": {"a": 4.037, "c": 8.033}, "sites": [["Ca", "1a", 0, 0, 0], ["Mn", "1b", 0, 0, 0.5], ["Pd", "1c", 0.5, 0.5, 0], ["Pd", "1d", 0.5, 0.5, 0.5], ["Pd", "4i", 0, 0.5, 0.2671]]}}, "values": {"formation_energy_eV_per_atom": -0.428, "energy_above_hull_meV_per_atom": 40, "cohesive_energy_eV_per_atom": 4.17, "band_gap_eV": 0.0, "states_at_fermi_level_per_eV_per_atom": 0.77, "unenhanced_sommerfeld_coefficient_mJ_per_K2_per_mol_of_atoms": 1.82, "density_g_per_cm3": 9.51, "volume_Å3_per_atom": 16.0, "magnetic_order": "antiferromagnetic", "kind_of_order_is_decided_in_this_method": true, "net_moment_μB_per_formula_unit": 0.0, "dimensions_of_bonding": 3, "is_polar": false, "nearest_neighbours_Å": {"Mn–Pd": 2.74, "Pd–Pd": 2.74, "Ca–Pd": 2.83}, "neighbours": {"Ca": "12 Pd (4 at 2.83 and 8 at 2.92 Å) [cuboctahedron]", "Mn": "12 Pd (8 at 2.74 and 4 at 2.83 Å) [cuboctahedron]", "Pd1": "4 Ca at 2.83 Å and 8 Pd at 2.92 Å [cuboctahedron]", "Pd2": "8 Pd at 2.74 Å and 4 Mn at 2.83 Å [cuboctahedron]", "Pd3": "2 Mn at 2.74 Å, 8 Pd (2 at 2.74, 4 at 2.83 and 2 at 2.92 Å) and 2 Ca at 2.92 Å [cuboctahedron]"}, "shortest_distances_of_other_pairs_Å": {"Ca–Mn": 4.0}, "lowest_mixture_of_other_formulas": [{"formula": "CaPd3", "space_group": "R-3m", "share_of_atoms": 0.5, "formation_energy_eV_per_atom": -0.571, "structure_is_by_analogy": true}, {"formula": "MnPd3", "space_group": "I4/mmm", "share_of_atoms": 0.5, "formation_energy_eV_per_atom": -0.364, "structure_is_from": "the Materials Project"}], "energy_above_that_mixture_meV_per_atom": 40}, "notes_on_the_results": {"notes": ["The formation energy is relative to fcc Ca, antiferromagnetic δ-Mn (lower in r²SCAN than its usual form) and fcc Pd (ferromagnetic in r²SCAN, unlike the real metal; the moments lower that metal by about 10 meV per Pd atom)."]}, "run_times": {"relaxation_and_ground_state": ["The learned potential PET-OMat, first guess at the structure, which DFT may not use (8 atoms): 9 s on 4 vCPUs (AMD EPYC).", "r²SCAN single point, 8 runs (spin-polarised): from 10 s (8 atoms, 64 k-points) to 35 s (8 atoms, 648 k-points) on 4 vCPUs (AMD EPYC), summing to 2.9 min.", "r²SCAN single point, 4 runs (16 atoms, spin-polarised): from 13 s (196 k-points, light settings) to 25 s (324 k-points) on 16 vCPUs (AMD EPYC), summing to 68 s.", "r²SCAN relaxation (8 atoms, 294 k-points, spin-polarised, 5 steps): 12 s on 16 vCPUs (AMD EPYC).", "r²SCAN single point with band energies (16 atoms, 324 k-points, bands at 103 k-points, spin-polarised): 35 s on 16 vCPUs (AMD EPYC).", "Together these used 43 vCPU-minutes."]}}